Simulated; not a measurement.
{"formula": "Ba4Zr3S10", "space_group": "I4/mmm", "property": "Seebeck coefficient against doping and temperature", "of": {"carriers": "electrons"}, "method": {"name": "Boltzmann equation at a constant relaxation time, on HSE06's bands with spin–orbit coupling, as our own script fitted them to its levels and r²SCAN's", "program": "The DFT code and BoltzTraP2 26.3.1", "known_error": "In our tests on 16 doped crystals with gaps under 1 eV in r²SCAN, it missed 66 measured coefficients by 20 μV/K in the median, and nine in ten by under 70. Our checks add no k-points between the lines that a note describes, so a value can occasionally be off by several times what they show, above all where many bands cross near an edge, as in a supercell."}, "notes": ["Each mass is that of one parabolic band with as many electrons and the same conductivity or Seebeck coefficient. Those are of the electrons alone, and count the undoped crystal's own among them.", "While one sign of carrier conducts, the coefficient depends on how the relaxation time changes with energy, and not on its length. The second set of values has scattering in proportion to the density of states, which in doped crystals missed measurements by more, nearly always falling short, and sometimes had the wrong sign.", "The highest power factor is sought among the dopings of 10¹⁷ to 10²¹ per cm³ that give the coefficient the carriers' own sign, and leave the Fermi level within 0.5 eV of the gap.", "Doping only moves the Fermi level in the static crystal's bands, which is crude at 10²¹ per cm³. Phonon drag and polarons are left out, and whether the crystal can be so doped or so heated isn't calculated."], "caution": "Some of these results are doubtful; see the notes after them.", "values": {"net_doping_per_cm3": [1e+18, 1e+19, 1e+20, 1e+21], "seebeck_coefficient_microvolt_per_K": {"300 K": [-436, -240, -65, null], "600 K": [-504, -306, -120, null], "900 K": [-543, -349, -160, null]}, "seebeck_coefficient_with_scattering_by_density_of_states_microvolt_per_K": {"300 K": [-417, -225, -55, null], "600 K": [-485, -287, -96, null], "900 K": [-519, -322, -127, null]}, "seebeck_coefficient_by_axis_microvolt_per_K": {"a": {"300 K": [-436, -240, -65, null], "600 K": [-504, -306, -120, null], "900 K": [-543, -349, -159, null]}, "c": {"300 K": [null, null, null, null], "600 K": [null, null, null, null], "900 K": [null, null, null, null]}}, "conductivity_over_relaxation_time_1e18_per_ohm_m_s": {"300 K": [0.096, 0.96, 8.9, null], "600 K": [0.092, 0.91, 8.7, null], "900 K": [0.089, 0.87, 8.3, null]}, "conductivity_over_relaxation_time_by_axis_1e18_per_ohm_m_s": {"a": {"300 K": [0.14, 1.4, 13, null], "600 K": [0.14, 1.4, 13, null], "900 K": [0.13, 1.3, 12, null]}, "c": {"300 K": [null, null, null, null], "600 K": [null, null, null, null], "900 K": [null, null, null, null]}}, "undoped_seebeck_coefficient_microvolt_per_K": {"600 K": -750, "900 K": -504}, "undoped_seebeck_coefficient_with_scattering_by_density_of_states_microvolt_per_K": {"600 K": -1019, "900 K": -687}, "undoped_seebeck_coefficient_by_axis_microvolt_per_K": {"a": {"600 K": -779, "900 K": -518}, "c": {"600 K": 1170, "900 K": 808}}, "undoped_conductivity_over_relaxation_time_1e18_per_ohm_m_s": {"600 K": 0.00014, "900 K": 0.011}, "undoped_conductivity_over_relaxation_time_by_axis_1e18_per_ohm_m_s": {"a": {"600 K": 0.00021, "900 K": 0.016}, "c": {"600 K": 6.5e-06, "900 K": 0.00033}}, "undoped_carriers_of_each_sign_per_cm3": {"600 K": 1300000000000000.0, "900 K": 1e+17}, "fermi_level_above_the_conduction_band_bottom_eV": {"300 K": [-0.07, -0.01, 0.12, null], "600 K": [-0.19, -0.07, 0.11, null], "900 K": [-0.32, -0.14, 0.08, null]}, "conductivity_mass_in_electron_masses": {"300 K": [0.29, 0.29, 0.32, null], "600 K": [0.31, 0.31, 0.33, null], "900 K": [0.32, 0.32, 0.34, null]}, "seebeck_mass_in_electron_masses": {"300 K": [0.64, 0.62, 0.48, null], "600 K": [0.54, 0.54, 0.48, null], "900 K": [0.51, 0.5, 0.48, null]}, "highest_power_factor_over_relaxation_time_1e10_W_per_m_K2_s": {"300 K": 6.3, "600 K": 13, "900 K": 21}, "doping_at_that_power_factor_per_cm3": {"300 K": 2e+19, "600 K": 6e+19, "900 K": 1e+20}, "seebeck_coefficient_at_that_power_factor_microvolt_per_K": {"300 K": -166, "600 K": -162, "900 K": -157}, "gap_of_these_bands_eV": 1.18}, "structure": {"cell": {"a": 5.001, "c": 35.61}, "sites": [["Ba", "4e", 0, 0, 0.3001], ["Ba", "4e", 0, 0, 0.4322], ["Zr", "2a", 0, 0, 0], ["Zr", "4e", 0, 0, 0.143], ["S", "4c", 0, 0.5, 0], ["S", "4e", 0, 0, 0.0705], ["S", "4e", 0, 0, 0.2132], ["S", "8g", 0, 0.5, 0.1392]], "relaxed_in": "r²SCAN+rVV10", "starting_structure": "a calculated one from the Materials Project"}, "ground_state": {"method": "r²SCAN+rVV10", "program": "dft", "energy_above_hull_meV_per_atom": 13, "magnetic_order": "none"}, "notes_on_the_results": {"notes": ["The bands are r²SCAN's, corrected by a fit to HSE06's own levels at 36 k-points. Near the edges the fit misses a point that is left out of it by about 6 meV, on average.", "The bands have a gap of 1.18 eV, against a gap of 0.74 eV in r²SCAN with spin–orbit coupling.", "The sums count the calculated bands' states within 1.2 eV of the band edges, with BoltzTraP2's limit on the Fermi function's argument (fd._FD_XMAX) set to 60. For the second set, our script finds the mean squared velocity at each energy in bins of 0.005 meV, on up to eight randomly shifted k-meshes.", "BoltzTraP2 interpolated the bands from 401 k-points that symmetry leaves distinct, and misses further points near the edges by about 1 meV. The crystal's lattice planes lie up to 17.8 Å apart, so each k-point near a band edge was put on a line of 16 across the zone, at right angles to those planes. As a check, the sums were repeated with lines of half as many, and with a Fourier series that is smoother from one line to the next, each time with other random shifts. That changes the given tables of Seebeck coefficients and conductivities by 5% or less, with a coefficient's size taken as at least 86 μV/K and at most 500. The values along an axis are null wherever it conducts under 2% as well as the best, since the fit's errors of a few meV can exceed the bands' own dispersion along it.", "The undoped values hang on the gap, and the coefficient above all on the assumption that electrons and holes have the same relaxation time. At 600 K they hold only for a perfect crystal, since a real one's defects can outnumber so few carriers. At 300 K so few carriers cross the gap that they aren't given.", "A Seebeck coefficient is also null where the Fermi level would lie over 0.5 eV beyond the gap, which wasn't calculated.", "The values without an axis are for grains of all orientations side by side. It can conduct under 5% as well along c as it does at best, so the coefficient there is of little use, and a few carriers of the other sign can set it.", "The remaining notes are on the crystal's structure and ground state.", "At its size, the gap in r²SCAN+rVV10 is typically 20 to 40% too narrow, by our tests, and can be under half the real one."]}, "run_times": {"this_property": ["r²SCAN single point, 2 runs (17 atoms): 8 s (25 k-points) and 24 s (128 k-points) on 4 vCPUs (AMD EPYC).", "r²SCAN single point with band energies (17 atoms, 49 k-points, bands at 44 k-points): 10 s on 16 vCPUs (AMD EPYC).", "r²SCAN single point with band energies (17 atoms, 49 k-points, bands at 7 k-points): 18 s on 4 vCPUs (AMD EPYC).", "r²SCAN+SOC single point with band energies, 9 runs (17 atoms, 49 k-points): from 15 s (bands at 6 k-points) to 3.8 min (bands at 94 k-points) on 16 vCPUs, summing to 9.8 min.", "Gaussian-process model of a hybrid's correction to the bands, 3 runs: 2 s each on 4 vCPUs (AMD EPYC), summing to 6 s.", "HSE06+SOC single point with band energies, 5 runs (17 atoms, 25 k-points, bands at 6 k-points, light settings): 1.9 to 2.6 min each on 32 vCPUs (AMD EPYC), summing to 11 min.", "BoltzTraP2, band interpolation and Boltzmann transport, 3 runs (17 atoms, 14 bands): from 6 s (220 irreducible k-points) to 18 s (401 irreducible k-points) on 4 vCPUs (AMD EPYC), summing to 41 s.", "Together these used 8.4 vCPU-hours."]}}